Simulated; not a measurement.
{"formula": "Cs2TlTiOF5", "space_group": "I4mm", "property": "refractive index and optical absorption", "method": {"name": "r²SCAN by independent particles, moved to HSE06's gap, without excitons, local fields, phonons or spin–orbit coupling", "program": "dft", "known_error": "In our tests on 54 crystals with direct gaps over 1.2 eV, it missed the refractive index measured below the gap by 3% on average, while Abbe numbers were about a quarter too high, and absorption near the edge was often only half the measured."}, "notes": ["If p, d or f levels of Tl form a band edge, spin–orbit coupling mixes them, which can brighten a weak or forbidden transition, though not one that parity forbids.", "The onsets share the error of HSE06's gap. In our tests on 35 oxides of early transition metals to which it gave over 4 eV, HSE06's gap was always wider than the measured one, mostly an edge of absorption, by 1.0 eV on average.", "In our tests on five halides of Tl or Pb, HSE06's gap with the coupling was 0.4 to 1.0 eV narrower than the measured one.", "Coordinates of k are in the reciprocal axes of the conventional cell.", "The remaining notes are on the crystal's structure and ground state.", "In a wide-gap oxide of Ti, V, Nb, Ta, Mo or W, the gap in r²SCAN is typically 0 to 15% below the measured edge of absorption, by our tests."], "values": {"refractive_index_at_long_wavelengths": 1.69, "electronic_permittivity": 2.86, "refractive_index_at_589_nm": 1.71, "refractive_index_at_589_nm_by_polarisation": {"across c": 1.67, "along c": 1.8}, "birefringence_at_long_wavelengths": 0.121, "birefringence_at_589_nm": 0.134, "abbe_number": 40, "onset_of_direct_absorption_at_1_per_μm_eV": 5.83, "onset_above_band_gap_eV": 0.75, "onset_of_direct_absorption_at_10_per_μm_eV": 6.59, "direct_absorption_at_589_nm_per_μm": 0, "efficiency_of_an_ideal_solar_cell_0.5_μm_thick_by_direct_absorption_percent": 0.0}, "structure": {"cell": {"a": 6.54, "c": 9.185}, "sites": [["Cs", "4b", 0, 0.5, 0], ["Tl", "2a", 0, 0, 0.2447], ["Ti", "2a", 0, 0, 0.7647], ["O", "2a", 0, 0, 0.9504], ["F", "2a", 0, 0, 0.5365], ["F", "8c", 0.2083, 0.2083, 0.741]], "relaxed_in": "r²SCAN", "starting_structure": "a calculated one from the Open Quantum Materials Database"}, "ground_state": {"method": "r²SCAN", "program": "dft", "energy_above_hull_meV_per_atom": 0, "magnetic_order": "none"}, "notes_on_the_results": {"notes": ["Every transition is moved up by 1.25 eV, which makes the least direct gap 5.08 eV, as in HSE06. That is also its band gap.", "The transition across r²SCAN's least direct gap, at the zone-boundary point k = (0.5, 0, 0.5), is forbidden or nearly so: its Kane energy 2|p|²/m is under 0.01 eV. The first transition at that point whose mean Kane energy is 1 eV or more lies 1.41 eV higher.", "Direct absorption that is under 1 per μm, but can still matter in a thick piece, begins at the least direct gap of 5.08 eV.", "Up to 12 eV, the mean ε₂, smoothed by 0.1 eV, has peaks of 6.2 at 6.8 eV and 2.3 at 8.7 eV."]}, "run_times": {"this_property": ["HSE06 single point with band energies (10 atoms, 3×3×3 k-mesh, bands at 4 k-points): 12 s on 16 vCPUs (AMD EPYC).", "r²SCAN single point with independent-particle optics (10 atoms, 5×5×5 k-mesh, 86 bands, k·p interpolation between the k-points): 54 s on 4 vCPUs (Intel Xeon).", "r²SCAN single point with independent-particle optics (10 atoms, 5×5×5 k-mesh, 1 k-point for the optics, 26 empty bands): 16 s on 4 vCPUs (AMD EPYC).", "Together these used 7.9 vCPU-minutes."]}}